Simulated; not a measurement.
{"formula": "C27H33N3O5", "space_group": "P1", "property": "spin–orbit splittings at the band edges", "method": {"name": "r²SCAN with spin–orbit coupling", "program": "dft", "known_error": "In our tests on 11 semiconductors with no atom heavier than tellurium, r²SCAN's split-off energies were typically 5% under the measured ones (in Carrier and Wei, arXiv:cond-mat/0403409), while its gaps are usually too narrow, and its spin splittings have had only one test against measurement (Sakano et al., arXiv:1205.3005)."}, "notes": ["The bands, and so the gap, were made self-consistent with spin–orbit coupling, with no atom moved.", "Coordinates of k are in the reciprocal axes of the conventional cell.", "The remaining notes are on the crystal's structure and ground state.", "In a crystal of molecules, the gap in r²SCAN+rVV10 was typically 35 to 45% narrower than by G₀W₀ in our tests."], "values": {"r²SCAN_gap_without_the_coupling_eV": 3.07, "r²SCAN_gap_with_the_coupling_eV": 3.07, "valence_top_at": "near k = (−0.37, 0.54, 0.04)", "conduction_bottom_at": "zone-boundary point k = (−0.5, 0.5, 0.5)", "valence_spin_splitting_meV": 0, "valence_spin_splitting_coefficient_α_eV_Å": "under 0.05", "conduction_spin_splitting_meV": 0, "conduction_spin_splitting_coefficient_α_eV_Å": "under 0.05"}, "structure": {"cell": {"a": 6.879, "b": 8.108, "c": 10.691, "alpha": 93.68, "beta": 106.44, "gamma": 96.58}, "sites": [["C", "1a", 0, 0, 0], ["C", "1a", -0.0171, 0.5777, 0.4741], ["C", "1a", 0.0123, 0.5588, 0.0054], ["C", "1a", 0.0304, 0.4709, 0.5914], ["C", "1a", 0.0722, 0.3362, 0.3997], ["C", "1a", 0.096, 0.6285, 0.8101], ["C", "1a", 0.096, 0.3207, 0.5325], ["C", "1a", 0.1477, 0.8125, 0.8662], ["C", "1a", 0.1352, 0.2257, 0.3199], ["C", "1a", 0.2, 0.567, 0.7116], ["C", "1a", 0.1938, 0.1919, 0.5884], ["C", "1a", 0.2316, 0.0963, 0.3783], ["C", "1a", 0.2648, 0.0794, 0.5124], ["C", "1a", 0.381, 0.95, 0.5669], ["C", "1a", 0.4259, 0.7363, 0.2675], ["C", "1a", 0.4638, 0.8967, 0.3577], ["C", "1a", 0.4735, 0.8636, 0.4956], ["C", "1a", 0.4908, 0.2936, 0.0743], ["C", "1a", 0.6313, 0.4319, 0.5308], ["C", "1a", 0.6585, 0.0032, 0.3532], ["C", "1a", 0.7365, 0.6245, 0.8261], ["C", "1a", 0.7904, 0.7763, 0.0582], ["C", "1a", 0.7962, 0.9596, 0.0295], ["C", "1a", 0.8293, 0.2823, 0.7083], ["C", "1a", 0.8323, 0.4424, 0.6399], ["C", "1a", 0.8652, 0.6044, 0.7319], ["C", "1a", 0.8863, 0.6987, 0.9609], ["H", "1a", 0.1259, 0.0364, 0.0895], ["H", "1a", 0.1198, 0.2455, 0.2186], ["H", "1a", 0.204, 0.431, 0.9294], ["H", "1a", 0.2235, 0.1778, 0.692], ["H", "1a", 0.2823, 0.6725, 0.6811], ["H", "1a", 0.3097, 0.4844, 0.7546], ["H", "1a", 0.296, 0.652, 0.2758], ["H", "1a", 0.3426, 0.1449, 0.913], ["H", "1a", 0.3932, 0.9287, 0.6678], ["H", "1a", 0.3956, 0.766, 0.166], ["H", "1a", 0.4425, 0.199, 0.1319], ["H", "1a", 0.4664, 0.4149, 0.1134], ["H", "1a", 0.568, 0.7709, 0.5363], ["H", "1a", 0.5024, 0.4139, 0.5714], ["H", "1a", 0.5624, 0.674, 0.2924], ["H", "1a", 0.654, 0.2967, 0.0847], ["H", "1a", 0.6247, 0.7098, 0.7934], ["H", "1a", 0.6213, 0.5443, 0.4803], ["H", "1a", 0.6117, 0.3263, 0.458], ["H", "1a", 0.646, 0.028, 0.2524], ["H", "1a", 0.6362, 0.7139, 0.0461], ["H", "1a", 0.6538, 0.5063, 0.8388], ["H", "1a", 0.6839, 0.1216, 0.4132], ["H", "1a", 0.6688, 0.9735, 0.9442], ["H", "1a", 0.7126, 0.2752, 0.7599], ["H", "1a", 0.7903, 0.9382, 0.39], ["H", "1a", 0.788, 0.0417, 0.1118], ["H", "1a", 0.7906, 0.1736, 0.6359], ["H", "1a", 0.849, 0.7052, 0.6679], ["H", "1a", 0.8838, 0.7672, 0.1584], ["H", "1a", 0.9759, 0.2715, 0.7783], ["H", "1a", 0.9739, 0.5229, 0.2755], ["H", "1a", 0.9998, 0.0958, 0.933], ["O", "1a", 0.0024, 0.4777, 0.0976], ["O", "1a", 0.2752, 0.9194, 0.8454], ["O", "1a", 0.2895, -0.0152, 0.3003], ["O", "1a", 0.3718, 0.2651, 0.9396], ["O", "1a", 0.9379, 0.7188, 0.4751], ["N", "1a", -0.0061, 0.4835, 0.3662], ["N", "1a", 0.0242, 0.8404, 0.9393], ["N", "1a", 0.1258, 0.5318, 0.9244]], "relaxed_in": "r²SCAN+rVV10", "starting_structure": "a measured one from the Crystallography Open Database"}, "ground_state": {"method": "r²SCAN+rVV10", "program": "dft", "energy_above_hull_meV_per_atom": 150, "magnetic_order": "none"}, "notes_on_the_results": {"notes": ["Without the coupling, neither edge is a threefold level that lies clear of the other bands, so no split-off energy is given.", "Spins at the valence edge: the band's two branches lie within 1 meV of each other. Near the zone-boundary point k = (0.5, −0.5, 0) they have no splitting that is linear in k, or one with a coefficient under 0.05 eV Å.", "Spins at the conduction edge: the band's two branches lie within 1 meV of each other. Near the zone-boundary point k = (−0.5, 0.5, 0.5) they have no splitting that is linear in k, or one with a coefficient under 0.05 eV Å."]}, "run_times": {"this_property": ["r²SCAN single point, 2 runs (68 atoms): 16 s (18 k-points) and 55 s (72 k-points) on 16 vCPUs (Intel Xeon).", "r²SCAN single point with band energies, 2 runs (68 atoms, 18 k-points): 36 s (bands at 33 k-points) and 50 s (bands at 77 k-points) on 16 vCPUs (Intel Xeon).", "r²SCAN+SOC single point with band energies (68 atoms, 18 k-points, with a search for the band edges over many further k-points): 4.9 min on 16 vCPUs (Intel Xeon).", "Together these used 2.0 vCPU-hours."]}}